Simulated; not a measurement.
{"formula": "PtCu3Au2", "space_group": "Cmmm", "property": "relaxed structure and formation energy", "method": {"name": "r²SCAN", "program": "dft", "known_error": "On alloys and other crystals with few anions or none in our tests, it missed measured formation enthalpies by 0.05 eV per atom and volumes by 1.5% on average. Its competing phases and elements may have used any of our builds. Put on one zero, their energies agreed within 0.13 meV per atom in nine of ten, but about one magnetic run in fifty ended in another state."}, "notes": ["A learned potential took the relaxation's first steps, and DFT finished it. No distortion of lower symmetry was looked for, except any that an order of spins or orbitals brings, so the crystal may be unstable against one.", "The values with spin–orbit coupling rest on a further run, with no atom moved. All the others leave it out.", "The hull is built from a list of measured and predicted phases of these elements, in the same method. Most of those were relaxed by a learned potential and then loosely by DFT, which in a few left the potential's cell as it was.", "In our tests the cohesive energies of 22 transition metals missed by 0.4 eV per atom on average, and a compound carries its elements' errors in proportion.", "The states at the Fermi level are averaged over about 0.1 eV.", "A label such as Cu1 counts that element's sites, in the structure's order.", "The formation energy is relative to fcc Pt, fcc Cu and fcc Au.", "Our list of phases has no other structure of this formula, so none was compared."], "values": {"formation_energy_eV_per_atom": -0.113, "energy_above_hull_meV_per_atom": 0, "cohesive_energy_eV_per_atom": 4.15, "band_gap_eV": 0.0, "states_at_fermi_level_per_eV_per_atom": 0.28, "unenhanced_sommerfeld_coefficient_mJ_per_K2_per_mol_of_atoms": 0.66, "density_g_per_cm3": 15.28, "volume_Å3_per_atom": 14.12, "magnetic_order": "none", "formation_energy_with_spin_orbit_eV_per_atom": -0.117, "band_gap_with_spin_orbit_eV": 0.0, "states_at_fermi_level_with_spin_orbit_per_eV_per_atom": 0.28, "dimensions_of_bonding": 3, "is_polar": false, "nearest_neighbours_Å": {"Pt–Cu": 2.61, "Cu–Au": 2.64}, "neighbours": {"Pt": "8 Cu (2 at 2.61, 4 at 2.64 and 2 at 2.65 Å), 2 Pt at 2.81 Å and 2 Au at 2.84 Å [cuboctahedron]", "Cu1": "6 Au (2 at 2.64, 2 at 2.69 and 2 at 2.70 Å), 2 Pt at 2.65 Å and 4 Cu at 2.84 Å [cuboctahedron]", "Cu2": "3 Pt (1 at 2.61 and 2 at 2.64 Å), 5 Au at 2.65 to 2.71 Å and 4 Cu (2 at 2.80 and 2 at 2.84 Å) [cuboctahedron]", "Au1": "8 Cu (4 at 2.64 and 4 at 2.65 Å) and 4 Pt at 2.84 Å [cuboctahedron]", "Au2": "8 Cu (4 at 2.70 and 4 at 2.71 Å) and 4 Au at 2.82 Å [cuboctahedron]", "Au3": "8 Cu (2 at 2.68, 2 at 2.69 and 4 at 2.70 Å) and 4 Au (2 at 2.82 and 2 at 2.84 Å) [cuboctahedron]"}, "lowest_mixture_of_other_formulas": [{"formula": "PtCu4Au3", "space_group": "I4/mmm", "share_of_atoms": 0.667, "formation_energy_eV_per_atom": -0.099, "structure_is_from": "Alexandria"}, {"formula": "PtCu2Au", "space_group": "Cmmm", "share_of_atoms": 0.333, "formation_energy_eV_per_atom": -0.135, "structure_is_from": "Alexandria"}], "energy_above_that_mixture_meV_per_atom": -2}, "structure": {"cell": {"a": 4.003, "b": 12, "c": 7.054}, "sites": [["Pt", "4i", 0, 0.1677, 0], ["Cu", "4k", 0, 0, 0.244], ["Cu", "8n", 0, 0.3315, 0.2439], ["Au", "2b", 0.5, 0, 0], ["Au", "2c", 0.5, 0, 0.5], ["Au", "4j", 0, 0.1661, 0.5]], "relaxed_in": "r²SCAN", "before_relaxation": {"source": "a calculated one from the Alexandria database", "space_group": "Cmmm", "cell": {"a": 4.026, "b": 12.069, "c": 7.223}, "sites": [["Pt", "4i", 0, 0.1681, 0], ["Cu", "4k", 0, 0, 0.2438], ["Cu", "8n", 0, 0.3315, 0.2439], ["Au", "2b", 0.5, 0, 0], ["Au", "2c", 0.5, 0, 0.5], ["Au", "4j", 0, 0.166, 0.5]]}}, "notes_on_the_results": {"notes": ["The relaxed crystal is itself among the listed phases, one from Alexandria.", "No lower state came from starting with parallel or opposed spins."]}, "run_times": {"relaxation_and_ground_state": ["The learned potential PET-MAD, first guess at the structure, which DFT may not use (12 atoms): 11 s on 4 vCPUs (Intel Xeon).", "r²SCAN single point, 9 runs (12 atoms): from 13 s (216 k-points, light settings) to 40 s (225 k-points, spin-polarised, light settings) on 4 vCPUs (AMD EPYC), summing to 3.1 min.", "r²SCAN single point, 5 runs: from 18 s (12 atoms, 540 k-points) to 45 s (24 atoms, 150 k-points, spin-polarised, light settings) on 16 vCPUs, summing to 2.3 min.", "r²SCAN relaxation, 2 runs (12 atoms, 5 steps): 15 s (240 k-points) and 17 s (540 k-points) on 16 vCPUs.", "r²SCAN single point with band energies (12 atoms, 300 k-points, bands at 244 k-points): 21 s on 16 vCPUs (AMD EPYC).", "r²SCAN single point with density of states (12 atoms, 108 k-points, 864-point k-mesh for the density of states): 13 s on 16 vCPUs (AMD EPYC).", "r²SCAN+SOC single point with density of states (12 atoms, 108 k-points, 864-point k-mesh for the density of states): 42 s on 16 vCPUs (AMD EPYC).", "Together these used 79 vCPU-minutes."]}}